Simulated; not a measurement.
{"formula": "Ca5La", "space_group": "P-6m2", "property": "relaxed structure and formation energy", "method": {"name": "r²SCAN", "program": "dft", "known_error": "On alloys and other crystals with few anions or none in our tests, it missed measured formation enthalpies by 0.05 eV per atom and volumes by 1.5% on average. Its competing phases and elements may have used any of our builds. Put on one zero, their energies agreed within 0.13 meV per atom in nine of ten, but about one magnetic run in fifty ended in another state."}, "notes": ["A learned potential took the relaxation's first steps, and DFT finished it. No distortion of lower symmetry was looked for, except any that an order of spins or orbitals brings, so the crystal may be unstable against one.", "The hull is built from a list of measured and predicted phases of these elements, in the same method. Most of those were relaxed by a learned potential and then loosely by DFT, which in a few left the potential's cell as it was.", "The states at the Fermi level are averaged over about 0.1 eV.", "A label such as Ca1 counts that element's sites, in the structure's order.", "The formation energy is relative to fcc Ca and double hcp La.", "Our list of phases has no other structure of this formula, so none was compared.", "r²SCAN can give a metal moments that are too large, or that the real one lacks, and can choose the wrong order."], "structure": {"cell": {"a": 3.918, "c": 19.189}, "sites": [["Ca", "1a", 0, 0, 0], ["Ca", "2g", 0, 0, 0.336], ["Ca", "2h", "1/3", "2/3", 0.1673], ["La", "1d", "1/3", "2/3", 0.5]], "relaxed_in": "r²SCAN", "before_relaxation": {"source": "a calculated one from the Alexandria database", "space_group": "P-6m2", "cell": {"a": 3.836, "c": 19.365}, "sites": [["Ca", "1a", 0, 0, 0], ["Ca", "2g", 0, 0, 0.3369], ["Ca", "2h", "1/3", "2/3", 0.1685], ["La", "1d", "1/3", "2/3", 0.5]]}}, "values": {"formation_energy_eV_per_atom": 0.005, "energy_above_hull_meV_per_atom": 5, "cohesive_energy_eV_per_atom": 2.39, "band_gap_eV": 0.0, "states_at_fermi_level_per_eV_per_atom": 0.46, "unenhanced_sommerfeld_coefficient_mJ_per_K2_per_mol_of_atoms": 1.09, "density_g_per_cm3": 2.21, "volume_Å3_per_atom": 42.51, "magnetic_order": "antiferromagnetic", "kind_of_order_is_decided_in_this_method": true, "net_moment_μB_per_formula_unit": 0.0, "dimensions_of_bonding": 3, "is_polar": false, "nearest_neighbours_Å": {"Ca–La": 3.88, "Ca–Ca": 3.92}, "neighbours": {"Ca1": "12 Ca (6 at 3.92 and 6 at 3.93 Å) [anticuboctahedron]", "Ca2": "3 La at 3.88 Å and 9 Ca (6 at 3.92 and 3 at 3.95 Å) [anticuboctahedron]", "Ca3": "12 Ca (6 at 3.92, 3 at 3.93 and 3 at 3.95 Å) [anticuboctahedron]", "La": "6 Ca at 3.88 Å and 6 La at 3.92 Å [anticuboctahedron]"}, "lowest_mixture_of_other_formulas": [{"formula": "Ca", "share_of_atoms": 0.833}, {"formula": "La", "share_of_atoms": 0.167}], "energy_above_that_mixture_meV_per_atom": 5}, "notes_on_the_results": {"notes": ["The relaxed crystal is itself among the listed phases, one from Alexandria."]}, "run_times": {"relaxation_and_ground_state": ["The learned potential PET-MAD, first guess at the structure, which DFT may not use (6 atoms): 18 s on 4 vCPUs (AMD EPYC).", "r²SCAN single point, 5 runs: from 11 s (6 atoms, 162 k-points, light settings) to 70 s (6 atoms, 200 k-points, spin-polarised, light settings) on 4 vCPUs (AMD EPYC), summing to 3.5 min.", "r²SCAN single point, 2 runs (12 atoms, 100 k-points, spin-polarised, light settings): 26 to 28 s each on 16 vCPUs (AMD EPYC).", "r²SCAN relaxation, 4 runs (spin-polarised): from 32 s (6 atoms, 200 k-points, 5 steps) to 75 s (12 atoms, 338 k-points, 2 steps) on 16 vCPUs (AMD EPYC), summing to 3.4 min.", "r²SCAN single point with band energies (12 atoms, 338 k-points, bands at 76 k-points, spin-polarised): 1.8 min on 16 vCPUs (AMD EPYC).", "Together these used 1.9 vCPU-hours."]}}